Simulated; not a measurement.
{"subject": "InGaZnO₄ with Ca on 11.1% of the Zn sites (1.4×10²¹ cm⁻³)", "series": ["Dopants on 11.1% of the Zn sites of InGaZnO₄ (1.4×10²¹ cm⁻³)", "Ca on Zn in InGaZnO₄"], "host": {"name": "InGaZnO₄", "space_group": "R3m", "conventional_vectors_ang": {"a": [-1.655, 2.867, 0.0], "b": [3.311, 0.0, 0.0], "c": [0.0, 0.0, -25.765]}, "about": "Its lattice was relaxed beforehand in our DFT code, with r²SCAN. It's a crystal with its Ga and Zn in separate layers. Real IGZO has those mixed, and in transistors is mostly amorphous.", "conduction_edge_at": "Γ", "valence_edge_at": "0.33 of the way from Γ to Z"}, "cell": {"about": "One neutral dopant in a periodic cell with the undoped lattice, so the dopants form an ordered array, all of them substitutional, with no pairs, clusters or compensating defects. It doesn't show whether so much can be dissolved, or how much of it would be active in a real sample. In particular, one neutral dopant can't form a negative DX centre by taking another's electron.", "formula": "Zn8In9Ga9O36Ca", "nearest_dopants_apart_ang": 9.9, "vectors_ang": [[-4.966, 8.601, 0.0], [9.932, 0.0, 0.0], [4.966, -0.956, -8.588]]}, "structure": {"method": "r²SCAN in VASP 6.6.1 (our patched build), on a k-mesh of 3×3×3, through Γ, with our own optimiser. PBEsol first relaxed 6 starts with no symmetry in a cell of 63 atoms: the dopant on its site, with its neighbours moved out or in, with a bond broken in either of two ways, and shaken. r²SCAN then relaxed the lowest few there, each with the symmetry that it nearly had, and the best once more with no symmetry and a bond stretched. A form with less symmetry is taken only if it's lower by about 0.03 eV. In r²SCAN, a dopant whose valence differs from the replaced atom's began with a moment, and unless one is given lost it, or was lower without it. A hybrid's own relaxation, which wasn't run, might trap a carrier that this leaves free.", "site": "Zn site, beside 4 O", "point_group": "m", "dopant's_move_ang": 0.02, "bonds_ang": ["O 2.163", "O 2.194", "O 2.199", "O 2.199"], "the_replaced_atom's_bonds_ang": ["O 1.969", "O 1.993", "O 1.993", "O 1.993"], "atoms_near_the_dopant_ang": ["Ca 0.000 0.000 0.000", "O 0.000 -0.002 -2.163", "O 0.000 2.112 0.595", "O -1.837 -1.045 0.606", "O 1.837 -1.045 0.606", "O 0.000 0.009 2.413", "Ga -1.683 -0.966 2.531", "Ga 1.683 -0.966 2.531", "Ga 0.000 1.956 2.532", "Zn 1.681 -2.892 -0.038", "Zn -1.681 -2.892 -0.038", "Zn 3.351 0.012 -0.042", "Zn -3.351 0.012 -0.042", "Zn -1.675 2.915 -0.024", "Zn 1.675 2.915 -0.024", "In 0.000 1.933 -3.086", "In -1.660 -0.948 -3.140", "In 1.660 -0.948 -3.140", "O 0.000 -3.798 0.539", "O 1.660 -2.838 -2.000", "O -1.660 -2.838 -2.000", "O 3.296 0.010 -2.002", "O -3.296 0.010 -2.002", "O 3.305 1.912 0.548", "O -3.305 1.912 0.548", "O -1.657 2.873 -1.987", "O 1.657 2.873 -1.987", "O -1.650 -2.881 2.551", "O 1.650 -2.881 2.551", "O 1.669 2.889 2.534", "O -1.669 2.889 2.534"], "notes": ["This cell's shape keeps only a mirror of the crystal's symmetry."]}, "lattice_strain": {"method": "r²SCAN in VASP 6.6.1 (our patched build): the doped cell's stress, less the undoped cell's and corrected for the plane waves' cutoff and the forces left on its atoms, over the host's stiffness. This is the strain that would free the cell, to first order, averaged over the dopant's orientations. It includes the free carriers' own effect. The bands below are at the undoped lattice, and the gap's further change is the undoped host's under this strain, in r²SCAN.", "known_error": "Against measured lattices, for 17 dopants in Si, Ge, diamond, GaAs, GaSb and two oxides, the median error in the strain over the dopants' density was 0.25 Å³, or 9%, with every sign right, which passed our check. In those oxides, Nb's in SrTiO₃ was 1% too large, and Sn's in In₂O₃ 37% too small. It has no layered host.", "mean_linear_strain_percent": 0.402, "by_axis_percent": {"across c": 0.284, "along c": 0.638}, "linear_strain_over_the_dopants'_density_ang3": 2.95, "gap's_further_change_eV": -0.052}, "bands": {"method": "Each method is a self-consistent run in VASP 6.6.1 (our patched build) on the structure above, with a Gaussian smearing of 0.08 eV and no spin–orbit coupling. Our own script unfolds its orbitals by projecting them on the host's Bloch states. A doped cell's band edge is where most of the weight of the host's edge state has gone, so the dopant's own states may lie in the gap beyond it. Where the dopant splits degenerate states, an edge or valley is the mean of those that fold onto one k-point of the cell. Changes are from the same cell with no dopant, and an edge's own shift is against the mean potential at the cores of the host's atoms beyond the dopant's neighbours. A share on an atom is that of the weight within all the atoms' spheres. Carriers count as free where over half of their orbital (or 35%, if that gives a whole number of them) lies on the host's few states nearest the edge, or nearly all on its nearest dozen, and the edge itself holds some. Two filled orbitals that share one such state evenly count as one. The plane waves reach 430 eV, with the PAW files Ca_sv, Ga_d_GW, In_d_GW, O_GW and Zn_GW. The array folds host states near the conduction edge onto each other, and the dopant's self-consistent potential mixes them. The scattering potential is the root-mean-square matrix element between those that first become nearly level, about 1.51 eV from the edge and 0.73 Å⁻¹ apart, times the cell's volume. Where a second band is nearly level at the same wavevector, the mean includes the element with it too, which may be zero by symmetry. In the Born approximation the rate of scattering between them goes as its square. It isn't a mobility, and says nothing of scattering between other states. It's left out where the dopant mixes them strongly with further levels.", "known_error": "For 11 isovalent dopants in tetrahedral hosts and In₂O₃, HSE06's change of gap, with the lattice free, always had the measured sign, and a median error of 0.02 eV, or 18% (15 to 34% in the meta-GGAs). It missed our check on the differences between one host's dopants. In our tests on F in ZnO and Al in Si, a cutoff of 620 eV with finer grids moved the meta-GGAs' change of gap, Fermi level and mass by at most 1%. For Al in 54 atoms of Si, a finer k-mesh moved HSE06's by 3%, 1% and under 1%. The array's shape matters. For 147 dopants in two shapes of cell, scaled to one concentration, r²SCAN's change of gap differed by a median of 0.012 eV (28% of it), and for one in ten by over 0.04 eV, or more than its own size. ", "HSE06, a screened hybrid": {"k_mesh": "2×2×2, shifted off Γ", "spin": "It was run without spin.", "outcome": "It gives no free carriers.", "undoped_gap_eV": 2.995, "gap_change_eV": 0.151, "conduction_edge": {"shift_eV": 0.07, "weight_kept_percent": 97, "on_the_dopant_percent": 0.4}, "valence_edge": {"shift_eV": -0.082, "weight_kept_percent": 88, "on_the_dopant_percent": 0.6}, "gap_between_the_cell's_filled_and_empty_bands_at_the_k_points_run_eV": 3.145, "conduction_band_at_the_level_that_one_electron_for_each_dopant_would_reach": {"slope_over_the_undoped_band's": 0.99, "with_only_the_seven_nearest_put_down_to_the_array": 0.99, "with_the_array's_own_slowing": 0.99, "weight_kept_percent": 97, "on_the_dopant_percent": 0.3, "on_the_replaced_atom_when_undoped_percent": 0.9}, "scattering_potential_for_electrons_eV_ang3": 22.0}, "r²SCAN, a meta-GGA": {"k_mesh": "5×5×5, through Γ", "spin": "It was run without spin.", "outcome": "It gives no free carriers.", "undoped_gap_eV": 1.749, "gap_change_eV": 0.156, "conduction_edge": {"shift_eV": 0.075, "weight_kept_percent": 97, "on_the_dopant_percent": 0.4}, "valence_edge": {"shift_eV": -0.081, "weight_kept_percent": 89, "on_the_dopant_percent": 0.7}, "gap_between_the_cell's_filled_and_empty_bands_at_the_k_points_run_eV": 1.903, "conduction_band_at_the_level_that_one_electron_for_each_dopant_would_reach": {"slope_over_the_undoped_band's": 0.99, "with_only_the_seven_nearest_put_down_to_the_array": 0.99, "with_the_array's_own_slowing": 0.99, "weight_kept_percent": 97, "on_the_dopant_percent": 0.2, "on_the_replaced_atom_when_undoped_percent": 0.8}, "scattering_potential_for_electrons_eV_ang3": 23.0}, "TASK, a meta-GGA made for band gaps": {"k_mesh": "5×5×5, through Γ", "spin": "It was run without spin.", "outcome": "It gives no free carriers.", "undoped_gap_eV": 2.672, "gap_change_eV": 0.164, "conduction_edge": {"shift_eV": 0.082, "weight_kept_percent": 97, "on_the_dopant_percent": 0.3}, "valence_edge": {"shift_eV": -0.082, "weight_kept_percent": 89, "on_the_dopant_percent": 0.6}, "gap_between_the_cell's_filled_and_empty_bands_at_the_k_points_run_eV": 2.834, "conduction_band_at_the_level_that_one_electron_for_each_dopant_would_reach": {"slope_over_the_undoped_band's": 0.99, "with_only_the_seven_nearest_put_down_to_the_array": 0.99, "with_the_array's_own_slowing": 0.99, "weight_kept_percent": 97, "on_the_dopant_percent": 0.2, "on_the_replaced_atom_when_undoped_percent": 0.8}, "scattering_potential_for_electrons_eV_ang3": 30.0}, "LAK, a meta-GGA made for gaps and bonding": {"k_mesh": "5×5×5, through Γ", "spin": "It was run without spin.", "outcome": "It gives no free carriers.", "undoped_gap_eV": 1.981, "gap_change_eV": 0.153, "conduction_edge": {"shift_eV": 0.072, "weight_kept_percent": 97, "on_the_dopant_percent": 0.4}, "valence_edge": {"shift_eV": -0.082, "weight_kept_percent": 89, "on_the_dopant_percent": 0.7}, "gap_between_the_cell's_filled_and_empty_bands_at_the_k_points_run_eV": 2.133, "conduction_band_at_the_level_that_one_electron_for_each_dopant_would_reach": {"slope_over_the_undoped_band's": 0.99, "with_only_the_seven_nearest_put_down_to_the_array": 0.99, "with_the_array's_own_slowing": 0.99, "weight_kept_percent": 97, "on_the_dopant_percent": 0.3, "on_the_replaced_atom_when_undoped_percent": 0.9}, "scattering_potential_for_electrons_eV_ang3": 21.0}, "agreement": "The methods agree on the number of free carriers. At the undoped lattice the gap widens in HSE06, r²SCAN, TASK and LAK."}, "run_times": ["PBEsol relaxation of a doped cell in VASP, 6 runs (63 atoms): 197 to 570 s each on 8 vCPUs (AMD EPYC, Intel Xeon).", "r²SCAN relaxation of a doped cell in VASP, 2 runs (63 atoms): 2,596 to 3,138 s each on 32 vCPUs (AMD EPYC, Intel Xeon).", "r²SCAN stress of the doped cell in VASP (63 atoms): 4,944 s on 32 vCPUs (AMD EPYC).", "r²SCAN stress of the undoped cell in VASP (63 atoms): 3,792 s on 32 vCPUs (AMD EPYC).", "r²SCAN bands of the doped cell in VASP (63 atoms): 2,773 s on 32 vCPUs (Intel Xeon).", "r²SCAN bands of the undoped cell in VASP (63 atoms): 2,263 s on 32 vCPUs (AMD EPYC).", "TASK bands of the doped cell in VASP (63 atoms): 2,215 s on 32 vCPUs (AMD EPYC).", "TASK bands of the undoped cell in VASP (63 atoms): 4,301 s on 32 vCPUs (AMD EPYC).", "LAK bands of the doped cell in VASP (63 atoms): 2,068 s on 32 vCPUs (AMD EPYC).", "LAK bands of the undoped cell in VASP (63 atoms): 1,437 s on 32 vCPUs (Intel Xeon).", "HSE06 bands of the doped cell in VASP (63 atoms): 6,140 s on 32 vCPUs (Intel Xeon).", "HSE06 bands of the undoped cell in VASP (63 atoms): 5,249 s on 32 vCPUs (AMD EPYC)."]}